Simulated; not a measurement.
{"formula": "K4CrPu3S8", "space_group": "R-3m", "property": "effective masses", "method": {"name": "r²SCAN+rVV10 without spin–orbit coupling or phonons, as the bare bands' conductivity masses, averaged over each edge's carriers at 300 K", "program": "The DFT code and BoltzTraP2 26.3.1"}, "notes": ["A carrier's mass is the harmonic mean over directions.", "The distance to the next band is the least at one k-point, among the states within 0.1 eV of the edge.", "A density-of-states mass is that of one band with both spins which would hold as many carriers.", "Spin–orbit coupling splits a degenerate valence top, and can make the holes' density-of-states mass lighter.", "The moments are held in their order, which a real crystal may have lost at 300 K. Another order, even of nearly the same energy, can halve or double a heavy mass.", "Values are capped at 50 mₑ. A heavier mass is only rough, and the interpolation's noise can make it far too light.", "The calculated cell is nearly 4 copies of a smaller one. That folds the bands, so the next band can be the same one, brought from another wavevector.", "In reality an actinide's 5f bands are much changed by spin–orbit coupling and by correlation, which are left out, so the figures for any edge that is made of them are only a rough guide.", "The remaining notes are on the crystal's structure and ground state.", "A partly filled 5f shell has several states in r²SCAN, and a calculation can end in one that is up to 0.1 eV per atom above the lowest, with another gap and another ranking of the magnetic orders.", "r²SCAN puts the filled 5f levels of plutonium too high and the empty ones too low, so the real gap may be much wider than r²SCAN's.", "With spin–orbit coupling a gap in r²SCAN+rVV10 is usually too narrow, so it needn't be nearer the real one than the gap without.", "r²SCAN+rVV10 can choose the wrong magnetic order, or give one to a crystal that really has none."], "caution": "Some of these results are doubtful; see the notes after them.", "structure": {"cell": {"a": 8.025, "c": 21.668}, "sites": [["K", "3a", 0, 0, 0], ["K", "9e", 0.5, 0, 0], ["Cr", "3b", 0, 0, 0.5], ["Pu", "9d", 0.5, 0, 0.5], ["S", "6c", 0, 0, 0.237], ["S", "18h", 0.1545, 0.8455, 0.565]], "relaxed_in": "r²SCAN+rVV10", "starting_structure": "a calculated one from the Alexandria database"}, "values": {"electron_mass_mₑ": 1.6, "electron_masses_by_direction_mₑ": {"in the ab plane": 1.3, "along c": 2.7}, "electron_density_of_states_mass_mₑ": 2.0, "effective_density_of_conduction_states_at_300_K_per_cm3": 7e+19, "distance_to_the_next_conduction_band_of_its_spin_eV": 0.23, "distance_to_the_conduction_bottom_of_the_other_spin_eV": 1.05, "hole_mass_mₑ": "over 50", "hole_masses_by_direction_mₑ": {"in the ab plane": 40, "along c": "over 50"}, "hole_density_of_states_mass_mₑ": 16, "effective_density_of_valence_states_at_300_K_per_cm3": 1.6e+21, "distance_to_the_next_valence_band_of_its_spin_eV": 0.0, "distance_to_the_valence_top_of_the_other_spin_eV": 1.69}, "ground_state": {"method": "r²SCAN+rVV10", "program": "dft", "energy_above_hull_meV_per_atom": 45, "magnetic_order": "ferromagnetic", "kind_of_order_is_decided_in_this_method": false}, "notes_on_the_results": {"notes": ["Spin–orbit coupling, which is left out, takes much of r²SCAN+rVV10's gap, so the real masses may be far from these, and even several times lighter.", "Holes: 40.3 mₑ in the ab plane and 300 along c, with a harmonic mean of 57. Their density-of-states mass, that of one band with both spins which would hold as many carriers as all their valleys do, is 15.8 mₑ. Two bands of one spin meet at the edge, to within 5 meV. The other spin's edge lies about 1.69 eV lower.", "The gap of these bands, 0.37 eV, is well under HSE06's, 1.45, so their edges may be other states than the real ones, or have other shapes.", "The real crystal may be a metal, without these band edges.", "The remaining notes are on the crystal's structure and ground state.", "The ground state's moments on plutonium are the spins alone, without the orbital moments that spin–orbit coupling brings. The real moments on plutonium, and their order, may be quite different, or they may vanish.", "The magnetic order is undecided, since the lowest states are too close to rank with confidence.", "The gap depends on the order: in r²SCAN+rVV10 and on the same k-points, another state, with opposed spins and no net moment, has a gap that is 0.08 eV wider."], "on_the_method": {"known_error": "We have no test on magnets or on bands as narrow as its holes', whose masses depend strongly on the functional, and whose real carriers often hop as small polarons."}}, "run_times": {"this_property": ["r²SCAN+rVV10 single point with band energies, 5 runs (16 atoms, 100 k-points, spin-polarised): from 1.9 min (bands at 134 k-points) to 3.4 min (bands at 320 k-points) on 16 vCPUs, summing to 13 min.", "BoltzTraP2, band interpolation and Boltzmann transport (16 atoms, 14 bands, 294 irreducible k-points): 6 s on 4 vCPUs (AMD EPYC).", "Together these used 3.5 vCPU-hours."]}}